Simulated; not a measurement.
{"formula": "Mg2SnS4", "space_group": "Pnma", "property": "point defect", "of": {"defect": "Al on Mg's site", "site": ["Mg", "4a", 0, 0, 0]}, "method": {"name": "HSE06 supercell at one k-point, with the atoms held where r²SCAN left them after a search in PBEsol, and corrected for its size", "program": "VASP 6.6.1, with our DFT code for the band gap and the permittivities, and pydefect 0.10.1 for the correction"}, "notes": ["Charges from +1 to −1 were calculated, in a supercell of 56 atoms whose images lie 9.8 Å apart. There, at one mean-value k-point, away from Γ, VASP relaxed twelve defect structures with PBEsol, and then, with r²SCAN, the best at each charge that the defect held. A relaxation stops, often at its first step in the second functional, once it is predicted to gain under 4 meV more in the first or 8 meV in the second, and that gain is counted. One that runs out of steps may have up to 50 meV left. The size correction (after Kumagai and Oba) uses a static permittivity of 9.5 to 10.8 by axis. Of two sites it is on the one that is lowest at a charge of +1, by 0.24 eV in PBEsol. Its other charges were started only there, and on another site its levels may differ.", "VASP then ran HSE06 on four of the defect's structures and on the perfect cell, with the atoms held. Those are the states that were stable in r²SCAN or might become so, and the hybrid hasn't tested any other charge. The valence-band top is the perfect cell's highest level, moved by r²SCAN's step from its k-point to the true top, and the gap of 3.2 eV is HSE06's by our DFT code. These values leave out spin–orbit coupling, which hardly changes the ground state's gap.", "Only the nearest neighbours are listed, so longer bonds may be left out.", "The remaining notes are on the crystal's structure and ground state.", "The gap in r²SCAN is typically 20 to 30% too narrow, by our tests."], "caution": "Some of these results are doubtful; see the notes after them.", "structure": {"cell": {"a": 13.011, "b": 7.541, "c": 6.242}, "sites": [["Mg", "4a", 0, 0, 0], ["Mg", "4c", 0.2306, 0.25, 0.4987], ["Sn", "4c", 0.41, 0.25, 0.9247], ["S", "4c", 0.0752, 0.25, 0.7511], ["S", "4c", 0.4078, 0.25, 0.3036], ["S", "8d", 0.1683, 0.5041, 0.2428]], "relaxed_in": "r²SCAN", "starting_structure": "a calculated one from the Materials Project"}, "values": {"host_band_gap_eV": 3.24, "stable_charges": null, "transition_levels": [{"charges": "+1/-1", "above_valence_band_eV": null, "below_conduction_band_eV": null}]}, "ground_state": {"method": "r²SCAN", "program": "our DFT code", "energy_above_hull_meV_per_atom": 10, "magnetic_order": "none"}, "notes_on_the_results": {"notes": ["As the Fermi level rises through the gap, the defect's charge seems to go from +1 to −1. (+1/−1) isn't settled: at a charge of 0, the study in r²SCAN, with self-interaction taken out, traps its electron, and the hybrid binds it less than that study does, and by under 0.6 eV if at all, on a structure from that study. Whatever that state's energy, the charges +1 and −1 cross 2.75 eV above the valence-band top and 0.49 eV below the conduction-band bottom, so the donor level is at least that deep. The charge of −1 may not be stable at all, since the state at a charge of 0 may lie lower.", "Counting from the valence-band top, the study from r²SCAN's energies, in the same gap, has (+1/0) at 2.35 eV; (0/−1) unsettled at 3.13 eV. That study's energy at a charge of 0 isn't plain r²SCAN's, whose self-interaction tends to spread a carrier. The trapped electron's energy is taken from its orbital, as calculated in the same structure without that carrier. Not all of that study's levels are settled.", "At a charge of +1, it has 6 S at 2.44 to 2.49 Å, where Mg had 6 S at 2.55 to 2.66 Å. At a charge of −1, it has 6 S at 2.24 to 2.59 Å, where Mg had 6 S at 2.55 to 2.66 Å.", "With self-interaction taken out, the study in r²SCAN traps an electron 0.89 eV from the conduction-band bottom, at a charge of 0. Methods can differ by half an eV or more on such a carrier, even on one structure.", "These further numbers aren't settled. A state at a charge of 0 isn't counted, since a carrier is bound less than in r²SCAN with its self-interaction taken out. If it is counted, then by HSE06's own states, at +1, 0 and −1, the metastable (+1/0) lies 0.42 eV below the conduction-band bottom.", "HSE06 often makes so wide a gap too narrow, by a few tenths of an eV or, in the widest, by over 2 eV, so levels may lie further from one edge or both than is given, and one just inside the true gap may be missed."], "on_the_method": {"known_error": "Twenty donors' levels were 0.13 eV from measured ones on average, but the eight deeper than 0.1 eV were 0.3 off and the worst 1.2."}}, "run_times": {"this_property": ["Our DFT code, r²SCAN single point (28 atoms, 18 k-points): 11 s on 4 vCPUs (AMD EPYC).", "Our DFT code, HSE06 single point (28 atoms, 18 k-points): 98 s on 32 vCPUs (Intel Xeon).", "Our DFT code, r²SCAN single point with band energies (28 atoms, 32 k-points, bands at 4 k-points): 16 s on 4 vCPUs (AMD EPYC).", "Our DFT code, r²SCAN DFPT Γ-point phonons, permittivity and Born charges with their ground state (28 atoms, 24 k-points, further k-points of its own for the field's response): 2.8 min on 16 vCPUs (AMD EPYC).", "pydefect, finite-size charge corrections, 17 runs: 2 to 3 s each on 4 vCPUs, summing to 38 s.", "Its runs, timed or not, include those on the perfect crystal, and the semilocal search for the defect's structures."]}}